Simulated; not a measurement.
{"material": "amorphous SiO₂/largely crystalline HfO₂ with an oxide layer of 75% Ti and 25% Be", "family": "dipole layers between amorphous silica and largely crystalline hafnia", "design": {"dopant": "Ti", "codopant": "Be", "share": 25}, "added_cations_1e14_per_cm2": {"Be": 1.81, "Ti": 5.44}, "method": "Learned potentials made this structure. NEP89 quenched the two films, and PET-MAD relaxed them, and then, with every mass set to 25 u, melted the middle of the stack at 5000 K, held it at 3200 K for 4.5 ps, cooled it to 1400 K in 9 ps and then to 100 K, and relaxed it. r²SCAN at 500 eV (PAW, Γ point, dipole correction) then relaxed it for up to 12 steps, towards 0.12 eV/Å. Atoms tagged 0 stayed where the potentials put them, and those tagged 2 moved as one body. The undoped stacks' and crystalline oxides' values were calculated beforehand in the DFT code, with the same PAW files. A threshold shift is the vacuum step of a blank, which is the same stack with a layer of HfO₂, less this stack's.", "check_against_measurements": "This method missed its check: for six elements, differences between mean shifts were 0.32 V off, where 0.25 was allowed and predicting no change gives 0.44. That supports a large change's direction, and not its size. The other quantities are unchecked. No measured shift was compared for Be. Measured with Ti alone, in other stacks: about +0.25 V for 1 nm of its oxide (Maeng et al., Applied Physics Letters 96, 082905, 2010).", "limits": "There is no silicon channel, gate metal or fixed charge, and the layer was put at the interface by hand. The potentials have no explicit long-range electrostatics. PET-MAD's energies favour large dipoles more than r²SCAN's do, so it probably exaggerates differences between layers. The slab's free faces can set its gap. The melt's height is fixed by an assumed volume for each oxide, which the added thickness mostly repeats.", "note": "This is one small glass. Its step scatters from glass to glass by 0.6 to 1.2 V, depending on the layer, so only the mean of many is a prediction. A state's shares are as the DFT code divides it among the atoms, and another division would give other shares.", "zero_of_the_shifts": "The blank only adds HfO₂ to HfO₂, which should shift nothing, yet its vacuum step lies 0.26 ± 0.05 V from that of the stack with no layer, for an unknown cause. So the zero of these shifts is unsure by about that much, and those from the blank were mostly more negative than the measured ones. This layer's mean shift is negative from the blank and positive from the stack with no layer, so the calculation doesn't show which way it moves a threshold.", "threshold_shift_of_all_cells_V": {"mean": -0.066, "standard_error": 0.066, "cells": 126, "mean_from_the_stack_with_no_layer": 0.199}, "r2SCAN": {"vacuum_step_hafnia_less_silica_eV": -2.175, "slab_gap_eV": 3.145, "highest_filled_state_shares": {"O": 0.96, "Si": 0.03, "Hf": 0.0, "Be": 0.0, "Ti": 0.0}, "lowest_empty_state_shares": {"O": 0.18, "Si": 0.0, "Hf": 0.03, "Be": 0.0, "Ti": 0.78}, "threshold_shift_V": 1.26, "largest_force_left_eV_per_angstrom": 0.115, "dopants": {"Be": {"effective_coordination_number": 3.29, "oxygen_bond_angstrom": 1.581, "share_of_its_oxygens_on_Si": 0.5, "share_of_its_oxygens_on_Hf": 0.33}, "Ti": {"effective_coordination_number": 4.32, "oxygen_bond_angstrom": 1.868, "share_of_its_oxygens_on_Si": 0.65, "share_of_its_oxygens_on_Hf": 0.35}}, "Si_O_Si_bridges": 37, "oxygens_on_one_Si": 22, "O_O_bonds": 0}, "structure_from_the_learned_potentials": {"cell_angstrom": [10.5, 10.5, 29.0], "elements": "O O O O O O O O O O Si O O Si O Si O Si Si Si O O Si O Si Si O O O O O O O O O Si Si Si Si O O O O Si Si Si Si O O O O O O Si O Si Si Si O Si Si O O O Si O O O O O O O O O Hf O O Hf O O O O Hf Hf O Hf Hf O O O O O O O Hf Hf Hf O O O Hf O O O O Hf O O O O O Hf Hf O O O O Hf O O O Hf Hf O O Hf Hf O O O Hf O Hf O O Hf Hf O Hf O Hf O O O O Be O Ti O O O O Ti O O O Be O O Ti Ti O O Ti O Ti", "tags": "1111110101100110011011001100011111101000000011001010110101000101010000002122121222221111211211111221122111122212122222112121221122222111112122111111111111111111111111", "positions_angstrom": [[9.847, 0.979, 16.185], [2.192, 7.277, 11.804], [8.928, 9.778, 10.948], [0.891, 0.064, 10.851], [1.34, 4.981, 10.873], [7.136, 3.756, 14.792], [4.453, 9.65, 7.047], [5.714, 2.454, 12.794], [8.537, 1.467, 6.599], [9.218, 6.173, 11.428], [2.604, 5.736, 11.489], [7.376, 3.233, 5.286], [0.946, 4.693, 7.288], [10.153, 0.064, 14.914], [5.727, 0.355, 10.979], [6.876, 3.673, 9.209], [5.668, 2.308, 6.811], [5.882, 6.785, 12.769], [0.814, 3.493, 10.566], [7.638, 4.477, 6.327], [7.427, 4.753, 10.245], [6.999, 2.11, 9.634], [7.037, 1.801, 6.071], [3.736, 7.984, 9.106], [5.832, 3.712, 13.83], [10.139, 10.179, 9.883], [4.227, 7.091, 6.7], [0.634, 2.072, 6.879], [2.06, 8.692, 7.181], [7.46, 7.39, 12.926], [3.105, 5.069, 12.876], [3.727, 5.681, 10.321], [3.436, 1.198, 12.139], [9.724, 3.691, 10.384], [1.383, 6.822, 14.28], [10.15, 5.696, 7.311], [1.507, 8.899, 16.641], [1.544, 3.213, 7.617], [5.978, 0.838, 9.458], [6.539, 0.26, 5.694], [0.088, 8.867, 9.013], [5.784, 6.479, 8.676], [7.687, 3.846, 7.825], [4.573, 2.698, 7.937], [4.483, 2.264, 16.042], [4.706, 6.872, 9.848], [0.469, 8.68, 7.431], [9.09, 5.178, 6.186], [5.448, 7.268, 11.263], [5.279, 3.87, 8.851], [4.884, 7.271, 13.964], [10.352, 9.984, 6.655], [1.123, 2.555, 11.824], [5.034, 1.023, 12.307], [9.738, 0.863, 8.786], [1.553, 7.986, 13.114], [5.798, 6.813, 7.069], [9.021, 5.158, 10.231], [4.536, 1.378, 8.893], [9.944, 0.983, 7.185], [3.575, 8.362, 7.517], [5.949, 5.143, 13.001], [6.461, 5.6, 6.24], [8.858, 10.028, 14.009], [6.073, 9.755, 6.91], [2.956, 8.732, 15.995], [9.519, 5.755, 8.804], [6.605, 8.215, 6.758], [3.15, 3.108, 7.276], [6.627, 10.364, 8.326], [1.504, 2.949, 9.205], [10.481, 7.232, 6.914], [4.655, 1.254, 21.897], [2.967, 2.487, 19.886], [1.153, 7.976, 23.286], [1.15, 9.23, 21.703], [9.791, 5.089, 19.966], [6.401, 5.391, 22.186], [4.531, 3.544, 14.934], [1.155, 6.504, 21.899], [6.401, 4.016, 23.656], [8.149, 9.232, 21.704], [9.902, 5.393, 22.186], [4.654, 2.724, 23.288], [6.436, 6.442, 16.215], [1.141, 3.636, 19.606], [9.824, 1.119, 18.187], [8.186, 7.437, 18.18], [8.152, 6.507, 21.896], [5.313, 9.189, 15.699], [9.878, 2.602, 19.777], [1.155, 3.978, 21.707], [10.055, 7.819, 19.758], [8.133, 10.225, 18.066], [2.966, 6.253, 18.263], [1.198, 8.968, 19.626], [7.995, 5.254, 15.748], [2.904, 1.576, 23.714], [2.902, 4.017, 23.665], [2.82, 10.386, 20.055], [8.119, 3.666, 19.54], [9.898, 1.578, 23.714], [2.904, 6.828, 23.714], [6.46, 5.075, 20.059], [1.488, 10.083, 17.84], [6.406, 6.4, 18.433], [4.747, 7.653, 17.912], [6.402, 9.268, 23.662], [8.153, 1.259, 21.888], [4.652, 6.506, 21.895], [4.54, 0.14, 18.246], [9.9, 0.142, 22.187], [4.607, 3.742, 19.608], [6.401, 6.825, 23.713], [9.902, 6.827, 23.712], [4.658, 9.231, 21.701], [4.649, 3.979, 21.705], [2.902, 0.142, 22.186], [6.352, 7.859, 19.85], [6.23, 2.551, 19.499], [1.151, 1.254, 21.903], [4.66, 9.074, 19.556], [4.654, 7.976, 23.286], [10.005, 10.357, 19.914], [2.903, 9.269, 23.655], [8.152, 2.726, 23.283], [6.533, 1.01, 18.158], [2.908, 7.818, 19.65], [8.152, 3.984, 21.701], [6.407, 1.575, 23.711], [8.151, 7.976, 23.287], [9.901, 4.019, 23.658], [6.405, 0.139, 22.186], [2.934, 5.074, 20.053], [1.211, 2.063, 18.194], [9.938, 6.311, 18.302], [8.179, 8.924, 19.594], [8.013, 4.931, 17.893], [1.152, 2.727, 23.291], [0.642, 0.757, 13.839], [2.903, 5.389, 22.191], [9.897, 9.269, 23.659], [1.227, 5.101, 18.217], [1.148, 4.491, 15.007], [9.857, 5.921, 16.338], [0.082, 5.747, 14.896], [5.233, 10.392, 13.442], [4.831, 7.498, 15.87], [2.466, 9.304, 13.439], [0.346, 9.198, 15.574], [3.567, 1.063, 15.392], [10.476, 8.363, 12.767], [8.817, 8.934, 12.569], [3.826, 2.623, 17.527], [4.712, 5.129, 18.202], [5.949, 1.724, 16.394], [8.64, 6.22, 12.797], [6.423, 10.341, 20.018], [1.173, 7.638, 17.682], [2.595, 5.295, 14.641], [2.862, 1.196, 18.525], [3.363, 6.128, 16.179], [9.144, 5.675, 14.107], [3.947, 9.928, 14.645], [8.192, 2.265, 18.03], [1.626, 0.9, 12.292]]}, "structure_after_r2SCAN": {"cell_angstrom": [10.5, 10.5, 29.0], "elements": "O O O O O O O O O O Si O O Si O Si O Si Si Si O O Si O Si Si O O O O O O O O O Si Si Si Si O O O O Si Si Si Si O O O O O O Si O Si Si Si O Si Si O O O Si O O O O O O O O O Hf O O Hf O O O O Hf Hf O Hf Hf O O O O O O O Hf Hf Hf O O O Hf O O O O Hf O O O O O Hf Hf O O O O Hf O O O Hf Hf O O Hf Hf O O O Hf O Hf O O Hf Hf O Hf O Hf O O O O Be O Ti O O O O Ti O O O Be O O Ti Ti O O Ti O Ti", "tags": "1111110101100110011011001100011111101000000011001010110101000101010000002122121222221111211211111221122111122212122222112121221122222111112122111111111111111111111111", "positions_angstrom": [[9.937, 0.996, 16.005], [2.262, 7.288, 11.707], [8.935, 9.806, 10.909], [0.925, 0.095, 10.788], [1.325, 5.024, 10.812], [7.237, 3.719, 14.65], [4.453, 9.65, 7.047], [5.789, 2.482, 12.648], [8.537, 1.467, 6.599], [9.218, 6.26, 11.334], [2.626, 5.736, 11.395], [7.376, 3.233, 5.286], [0.946, 4.693, 7.288], [10.204, 0.042, 14.764], [5.751, 0.298, 10.957], [6.876, 3.673, 9.209], [5.668, 2.308, 6.811], [5.936, 6.786, 12.685], [0.807, 3.526, 10.543], [7.638, 4.477, 6.327], [7.424, 4.754, 10.248], [6.993, 2.112, 9.646], [7.037, 1.801, 6.071], [3.736, 7.984, 9.106], [5.922, 3.704, 13.712], [10.157, 10.188, 9.858], [4.227, 7.091, 6.7], [0.634, 2.072, 6.879], [2.06, 8.692, 7.181], [7.5, 7.39, 12.874], [3.152, 5.044, 12.757], [3.751, 5.653, 10.247], [3.497, 1.235, 12.096], [9.714, 3.706, 10.403], [1.444, 6.815, 14.156], [10.15, 5.696, 7.311], [1.563, 8.86, 16.46], [1.544, 3.213, 7.617], [5.978, 0.838, 9.458], [6.539, 0.26, 5.694], [0.088, 8.867, 9.013], [5.784, 6.479, 8.676], [7.687, 3.846, 7.825], [4.573, 2.698, 7.937], [4.597, 2.232, 15.908], [4.707, 6.872, 9.817], [0.469, 8.68, 7.431], [9.09, 5.178, 6.186], [5.473, 7.278, 11.208], [5.279, 3.87, 8.851], [4.914, 7.284, 13.842], [10.352, 9.984, 6.655], [1.151, 2.612, 11.809], [5.09, 1.045, 12.251], [9.738, 0.863, 8.786], [1.616, 8.0, 13.005], [5.798, 6.813, 7.069], [9.011, 5.168, 10.212], [4.536, 1.378, 8.893], [9.944, 0.983, 7.185], [3.575, 8.362, 7.517], [6.013, 5.153, 12.925], [6.461, 5.6, 6.24], [8.883, 10.03, 13.902], [6.073, 9.755, 6.91], [3.03, 8.706, 15.862], [9.519, 5.755, 8.804], [6.605, 8.215, 6.758], [3.15, 3.108, 7.276], [6.627, 10.364, 8.326], [1.504, 2.949, 9.205], [10.481, 7.232, 6.914], [4.793, 1.133, 21.664], [3.1, 2.384, 19.713], [1.291, 7.854, 23.054], [1.288, 9.108, 21.47], [9.933, 4.987, 19.748], [6.54, 5.27, 21.953], [4.635, 3.507, 14.816], [1.293, 6.383, 21.666], [6.539, 3.895, 23.424], [8.287, 9.11, 21.471], [10.04, 5.271, 21.953], [4.792, 2.603, 23.055], [6.548, 6.418, 16.024], [1.28, 3.564, 19.374], [9.984, 1.051, 17.996], [8.314, 7.368, 17.974], [8.29, 6.386, 21.663], [5.379, 9.189, 15.583], [10.026, 2.513, 19.556], [1.294, 3.857, 21.474], [10.174, 7.724, 19.571], [8.295, 10.148, 17.84], [3.091, 6.186, 18.069], [1.307, 8.877, 19.408], [8.1, 5.224, 15.572], [3.042, 1.455, 23.481], [3.04, 3.896, 23.432], [2.935, 10.292, 19.828], [8.251, 3.578, 19.314], [10.036, 1.456, 23.481], [3.042, 6.706, 23.481], [6.605, 4.978, 19.832], [1.53, 10.047, 17.648], [6.537, 6.329, 18.236], [4.876, 7.602, 17.736], [6.54, 9.146, 23.429], [8.291, 1.138, 21.655], [4.791, 6.385, 21.662], [4.669, 0.094, 18.059], [10.038, 0.02, 21.954], [4.74, 3.642, 19.356], [6.539, 6.704, 23.48], [10.04, 6.706, 23.479], [4.796, 9.109, 21.468], [4.788, 3.858, 21.472], [3.04, 0.02, 21.953], [6.483, 7.777, 19.651], [6.372, 2.464, 19.277], [1.29, 1.133, 21.67], [4.79, 8.999, 19.334], [4.792, 7.854, 23.053], [10.132, 10.267, 19.716], [3.041, 9.147, 23.422], [8.29, 2.604, 23.05], [6.691, 0.934, 17.928], [3.027, 7.742, 19.443], [8.29, 3.862, 21.468], [6.545, 1.453, 23.478], [8.29, 7.855, 23.054], [10.039, 3.898, 23.425], [6.543, 0.018, 21.953], [3.061, 4.964, 19.821], [1.373, 2.026, 17.967], [10.065, 6.242, 18.1], [8.312, 8.843, 19.366], [8.144, 4.861, 17.68], [1.29, 2.606, 23.058], [0.715, 0.721, 13.714], [3.041, 5.268, 21.958], [10.035, 9.148, 23.426], [1.355, 5.045, 17.999], [1.207, 4.466, 14.858], [9.96, 5.941, 16.143], [0.162, 5.739, 14.716], [5.314, 10.467, 13.43], [4.937, 7.488, 15.724], [2.547, 9.298, 13.349], [0.389, 9.167, 15.414], [3.586, 1.06, 15.356], [10.544, 8.382, 12.67], [8.862, 8.918, 12.486], [4.011, 2.616, 17.417], [4.845, 5.085, 18.0], [6.064, 1.656, 16.186], [8.662, 6.232, 12.699], [6.569, 10.25, 19.776], [1.262, 7.594, 17.494], [2.645, 5.285, 14.505], [2.993, 1.125, 18.345], [3.463, 6.107, 16.014], [9.235, 5.624, 13.935], [3.986, 9.944, 14.544], [8.332, 2.187, 17.823], [1.683, 0.952, 12.194]]}, "run_times": ["melt and quench of 2 cells with the learned potential PET-MAD, 64 runs (166 atoms): 2,324 to 5,666 s each on 4 vCPUs (AMD EPYC, Intel Xeon).", "r²SCAN relaxation, 128 runs (166 atoms): 115 to 806 s each on 16 vCPUs (AMD EPYC, Intel Xeon).", "HSE06 single point, 4 runs (166 atoms): 637 to 804 s each on 16 vCPUs (AMD EPYC, Intel Xeon)."]}